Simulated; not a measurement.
{"formula": "Cs3SrSn2Cl9", "space_group": "P-3m1", "property": "refractive index and optical absorption", "method": {"name": "r²SCAN+rVV10 by independent particles, moved to HSE06's gap, without excitons, local fields, phonons or spin–orbit coupling", "program": "dft", "known_error": "In our tests on 54 crystals with direct gaps over 1.2 eV, it missed the refractive index measured below the gap by 3% on average, while Abbe numbers were about a quarter too high, and absorption near the edge was often only half the measured."}, "notes": ["The onsets share the error of HSE06's gap. In our tests on 31 oxides and halides of Zn, Cd, Ga, In, Ge, Sn or Sb, HSE06's gap was nearly always narrower than the measured one, by 0.55 eV on average.", "The remaining notes are on the crystal's structure and ground state.", "The gap of a halide in r²SCAN+rVV10 is typically 25 to 35% too narrow, by our tests.", "With spin–orbit coupling a gap in r²SCAN+rVV10 is usually too narrow, so it needn't be nearer the real one than the gap without."], "caution": "Some of these results are doubtful; see the notes after them.", "structure": {"cell": {"a": 7.874, "c": 9.65}, "sites": [["Cs", "1a", 0, 0, 0], ["Cs", "2d", "1/3", "2/3", 0.3288], ["Sr", "1b", 0, 0, 0.5], ["Sn", "2d", "1/3", "2/3", 0.836], ["Cl", "3e", 0.5, 0, 0], ["Cl", "6i", 0.168, 0.832, 0.6687]], "relaxed_in": "r²SCAN+rVV10", "starting_structure": "a calculated one from the Alexandria database"}, "values": {"refractive_index_at_long_wavelengths": 1.87, "electronic_permittivity": 3.49, "refractive_index_at_589_nm": 1.96, "refractive_index_at_589_nm_by_polarisation": {"across c": 1.96, "along c": 1.95}, "birefringence_at_long_wavelengths": 0.006, "birefringence_at_589_nm": 0.01, "abbe_number": 11, "onset_of_direct_absorption_at_1_per_μm_eV": 3.15, "onset_above_band_gap_eV": 0.09, "onset_of_direct_absorption_at_10_per_μm_eV": 3.45, "direct_absorption_at_589_nm_per_μm": 0, "efficiency_of_an_ideal_solar_cell_0.5_μm_thick_by_direct_absorption_percent": 3.2}, "ground_state": {"method": "r²SCAN+rVV10", "program": "dft", "energy_above_hull_meV_per_atom": 43, "magnetic_order": "none"}, "notes_on_the_results": {"notes": ["Every transition is moved up by 0.45 eV, which makes the least direct gap 3.06 eV, as in HSE06. That is also its band gap.", "The transition across r²SCAN+rVV10's least direct gap, at Γ, is allowed: its Kane energy 2|p|²/m is 1.86 eV, as a mean over polarisations (0.00 across c and 5.6 along c).", "Some polarisation reaches 1 per μm at 3.08 eV, and at 3.25 eV all of them do, a spread of 0.17 eV. By axis, it is first reached at 3.25 eV across c and 3.08 eV along c.", "Up to 10 eV, the mean ε₂, smoothed by 0.1 eV, has 5 peaks, of which the lowest in energy and the most prominent are 3.3 at 4.2 eV, 2.3 at 5.2 eV, 3.7 at 7.0 eV and 3.6 at 9.0 eV.", "Sunlight (AM1.5G) offers 1.5 mA/cm² above the band gap of 3.06 eV, of which a film 500 nm thick on a mirror, with no reflection at its front, absorbs 1.3. With only the radiative loss of a perfect absorber with that gap, a film's efficiency would be 3.2%.", "Spin–orbit coupling, which is left out, narrows the least direct gap by 0.19 eV, and may move the onsets by as much."]}, "run_times": {"this_property": ["HSE06 single point with band energies (15 atoms, 18 k-points, bands at 1 k-point): 13 s on 16 vCPUs (Intel Xeon).", "r²SCAN+rVV10 single point with independent-particle optics (15 atoms, 36 k-points, 158 bands, k·p interpolation between the k-points): 70 s on 4 vCPUs (Intel Xeon).", "r²SCAN+rVV10 single point with independent-particle optics (15 atoms, 36 k-points, 1 k-point for the optics, 41 empty bands): 50 s on 4 vCPUs (Intel Xeon).", "Together these used 11 vCPU-minutes."]}}